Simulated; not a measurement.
{"formula": "Ag2CuPSe4", "space_group": "I-4", "property": "point defect", "of": {"defect": "Ag vacancy", "site": ["Ag", "2c", 0, 0.5, 0.25]}, "method": {"name": "HSE06 supercell at one k-point, with the atoms held where r²SCAN left them after a search in PBEsol, and corrected for its size", "program": "VASP 6.6.1, with our DFT code for the band gap and the permittivities, and pydefect 0.10.1 for the correction", "known_error": "This sort of defect wasn't checked systematically, but donors' levels deeper than 0.1 eV were 0.3 eV from measured ones on average, and anion vacancies' 0.5 eV."}, "notes": ["A shallow level's depth isn't the hybrid's own, since the model takes its mass and permittivity from the study in r²SCAN.", "The remaining notes are on the crystal's structure and ground state.", "r²SCAN puts Cu's and Ag's filled d levels too high, so such a compound's gap is typically 0.6 to 1.1 eV too narrow, and can close."], "caution": "Some of these results are doubtful; see the notes after them.", "structure": {"cell": {"a": 5.94, "c": 10.575}, "sites": [["Ag", "2a", 0, 0, 0], ["Ag", "2c", 0, 0.5, 0.25], ["Cu", "2b", 0, 0, 0.5], ["P", "2d", 0, 0.5, 0.75], ["Se", "8g", 0.202, 0.2648, 0.6273]], "relaxed_in": "r²SCAN", "starting_structure": "a calculated one from the Alexandria database"}, "values": {"host_band_gap_eV": 1.28, "stable_charges": [0, -1], "transition_levels": [{"charges": "0/-1", "above_valence_band_eV": 0.06, "below_conduction_band_eV": 1.22, "kind": "shallow acceptor"}]}, "ground_state": {"method": "r²SCAN", "program": "our DFT code", "energy_above_hull_meV_per_atom": 13, "magnetic_order": "none"}, "notes_on_the_results": {"notes": ["Charges from +1 to −1 were calculated, in a supercell of 48 atoms whose images lie 10.8 Å apart. There, at one mean-value k-point, away from Γ, VASP relaxed seven defect structures with PBEsol, and then, with r²SCAN, the best at each charge that the defect held. A relaxation stops, often at its first step in the second functional, once it is predicted to gain under 4 meV more in the first or 8 meV in the second, and that gain is counted. One that runs out of steps may have up to 50 meV left. The size correction (after Kumagai and Oba) uses a static permittivity taken as 12.0 to 12.9 by axis. In our DFT code's perturbation theory with r²SCAN a polar vibration is too near zero in frequency to fix the permittivity, and that vibration is taken as real and very soft. Of two sites it is on the one that is lowest at a charge of −1, by 0.10 eV in PBEsol. Its other charges were started only there, and on another site its levels may differ.", "VASP then ran HSE06 on two of the defect's structures and on the perfect cell, with the atoms held. Those are the states that were stable in r²SCAN or might become so, and the hybrid hasn't tested any other charge. The valence-band top is the perfect cell's highest level, moved by r²SCAN's step from its k-point to the true top, and the gap of 1.3 eV is HSE06's by our DFT code.", "As the Fermi level rises through the gap, the defect's charge goes from 0 to −1. (0/−1) is shallow: no deeper state of its hole was found, and a hydrogen-like model with a calculated band mass of 0.7 free-electron masses binds it by roughly 0.06 eV. No positive state was found to be stable in the gap.", "Counting from the valence-band top, the study from r²SCAN's energies, in the same gap, has (0/−1) shallow, about 0.06 eV from the valence-band top by a hydrogen-like model.", "At a charge of −1, its 4 nearest Se (at first 2.70 Å away) move about 0.1 Å inwards.", "In HSE06 some of the charge is in a band at a charge of 0, so that state is left out.", "These further numbers aren't settled. A state at a charge of 0 isn't counted, since some of the charge is in a band. If it is counted, then by HSE06's own states, at 0 and −1, (0/−1) lies 0.13 eV above the valence-band top. The energy of so spread a hole depends on the cell. At its one k-point, the perfect crystal's highest filled level lies 0.11 eV below the valence-band top, and the hole gains up to 0.12 eV by exchange with itself."]}, "run_times": {"this_property": ["Our DFT code, r²SCAN single point (8 atoms, 4×4×4 k-mesh): 10 s on 4 vCPUs (AMD EPYC).", "Our DFT code, HSE06 single point with band energies (8 atoms, 75 k-points, bands at 2 k-points): 63 s on 16 vCPUs (AMD EPYC).", "Our DFT code, r²SCAN single point with band energies (8 atoms, 5×5×5 k-mesh, bands at 4 k-points): 13 s on 4 vCPUs (AMD EPYC).", "Our DFT code, r²SCAN DFPT Γ-point phonons, permittivity and Born charges with their ground state (8 atoms, 200 k-points, further k-points of its own for the field's response): 97 s on 16 vCPUs (AMD EPYC).", "Our DFT code, r²SCAN DFPT Γ-point phonons with their ground state (8 atoms, 800 k-points): 2.3 min on 16 vCPUs (AMD EPYC).", "pydefect, finite-size charge corrections, 7 runs: 2 s each on 4 vCPUs (Intel Xeon), summing to 14 s.", "Its runs, timed or not, include those on the perfect crystal, and the semilocal search for the defect's structures."]}}